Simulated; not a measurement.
{"formula": "Hf3Zn3N", "space_group": "Fd-3m", "property": "core-level shift in X-ray photoemission", "of": {"line": "Zn 2p", "reference": "zinc, in space group 194"}, "method": {"name": "r²SCAN without spin–orbit coupling, with a core electron lifted to the Fermi level on one atom in a supercell of 28 atoms, and the valence electrons relaxed (ΔSCF). Our own script subtracts the reference crystal's result", "program": "VASP 6.6.1", "known_error": "In our tests on 43 lines of metals it missed the measured shifts by 0.3 eV on average, and Pd's and Pt's in intermetallics were about 0.6 too high."}, "notes": ["The sites of Zn are numbered as the structure lists them, and a value without a site is the mean over its atoms.", "A positive shift is a higher binding energy than the reference's. The initial-state part is from the level's depth in the ground state, and the screening part is positive where the hole is screened less well than in the reference. Satellites, vibrations and surfaces are left out.", "The level's depth is from the crystal's own cell, and the screening part from two runs of the supercell with the same settings, with the hole and without. There the hole's atom is a species of its own, and the others may have softer PAW files.", "The reference was calculated at its measured structure."], "structure": {"origin_choice": 2, "cell": {"a": 11.942}, "sites": [["Hf", "48f", 0.4385, 0.125, 0.125], ["Zn", "16c", 0, 0, 0], ["Zn", "32e", 0.2066, 0.2066, 0.2066], ["N", "16d", 0.5, 0.5, 0.5]], "relaxed_in": "r²SCAN", "starting_structure": "a calculated one from the Materials Project"}, "values": {"binding_energy_from_the_fermi_level_eV": 1021.38, "binding_energy_shift_eV": -0.42, "initial_state_part_eV": -0.2, "screening_part_eV": -0.22, "binding_energy_from_the_fermi_level_by_site_eV": {"Zn1": 1021.4, "Zn2": 1021.37}, "binding_energy_shift_by_site_eV": {"Zn1": -0.4, "Zn2": -0.43}, "initial_state_part_by_site_eV": {"Zn1": -0.19, "Zn2": -0.2}, "screening_part_by_site_eV": {"Zn1": -0.21, "Zn2": -0.23}, "counted_from": "the Fermi level", "reference_counted_from": "the Fermi level"}, "ground_state": {"method": "r²SCAN", "program": "our DFT code", "energy_above_hull_meV_per_atom": 0, "magnetic_order": "none"}, "run_times": {"this_property": ["VASP, r²SCAN ground state with its core levels, 2 runs: 24 s (2 atoms, 8,750 k-points) and 2.8 min (28 atoms, 6×6×6 k-mesh) on 16 vCPUs (AMD EPYC).", "VASP, r²SCAN ΔSCF core-level binding energy from a ground state and a core-hole run, 3 runs (4×4×4 k-mesh): from 4.0 min to 5.5 min (both of those: 28 atoms) on 16 vCPUs, summing to 14 min.", "Together these used 4.5 vCPU-hours.", "Its runs, timed or not, include those on its reference."]}}